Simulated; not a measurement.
{"formula": "Cs2GeTe2S", "space_group": "C2/m", "property": "electric field gradients and quadrupole couplings", "method": {"name": "r²SCAN+rVV10", "program": "dft", "known_error": "In our tests on 74 crystals, 83 quadrupole couplings of various elements lay typically 10% from the measured ones, and within 25% four times in five, though small ones can be far off."}, "notes": ["The gradients are for atoms at rest. Vzz is the tensor's principal value of largest size. A coupling is the size of eQVzz/h, for the isotope's tabulated quadrupole moment Q (Stone, IAEA, INDC(NDS)-0833, 2021). A site's number counts its element's sites in the structure's order.", "Spin–orbit coupling is left out, which can move the gradients at and beside Te. In our tests it moved some heavy elements' by next to nothing, and Bi's in Bi₂Se₃ by over half.", "The remaining notes are on the crystal's structure and ground state.", "The gap in r²SCAN+rVV10 is typically 20 to 30% too narrow, by our tests.", "With spin–orbit coupling a gap in r²SCAN+rVV10 is usually too narrow, so it needn't be nearer the real one than the gap without."], "caution": "Some of these results are doubtful; see the notes after them.", "structure": {"cell": {"a": 14.977, "b": 7.593, "c": 10.873, "beta": 127.23}, "sites": [["Cs", "4i", 0.0823, 0, 0.3359], ["Cs", "4i", 0.2708, 0, 0.1615], ["Ge", "4i", 0.3934, 0, 0.8248], ["Te", "4i", 0.1994, 0, 0.7556], ["Te", "4i", 0.408, 0, 0.6056], ["S", "4g", 0, 0.2777, 0]], "relaxed_in": "r²SCAN+rVV10", "starting_structure": "a calculated one from the Open Quantum Materials Database"}, "values": {"sites": {"Cs1": {"Vzz_1e21_V_per_m2": 6.54, "asymmetry": 0.63, "isotope": "133Cs", "quadrupole_coupling_size_MHz": 0.542, "highest_NQR_line_MHz": 0.111}, "Cs2": {"Vzz_1e21_V_per_m2": 5.03, "asymmetry": 0.74, "isotope": "133Cs", "quadrupole_coupling_size_MHz": 0.417, "highest_NQR_line_MHz": 0.084}, "Ge": {"Vzz_1e21_V_per_m2": -7.31, "asymmetry": 0.85, "isotope": "73Ge", "quadrupole_coupling_size_MHz": 34.7, "highest_NQR_line_MHz": 5.43}, "Te1": {"Vzz_1e21_V_per_m2": 63.1, "asymmetry": 0.09}, "Te2": {"Vzz_1e21_V_per_m2": 67.2, "asymmetry": 0.04}, "S": {"Vzz_1e21_V_per_m2": -15.3, "asymmetry": 0.46, "Vzz_axis": "at 90° to its shortest bond (to Ge)", "isotope": "33S", "quadrupole_coupling_size_MHz": 25.6, "highest_NQR_line_MHz": 13.3}}}, "ground_state": {"method": "r²SCAN+rVV10", "program": "dft", "energy_above_hull_meV_per_atom": 17, "magnetic_order": "none"}, "notes_on_the_results": {"notes": ["By Löwdin's projections, S's p orbital along the axis of Vzz holds 1.81 electrons, and the two across it 1.39 each on average. These counts move charge from anions to cations, so they compare only between sites with like neighbours, and to about 0.03 electron. In our tests such counts followed large changes of a gradient, but not always those of about 10%.", "Where the asymmetry is near 1, Vzz's sign and axis say little."]}, "run_times": {"this_property": ["r²SCAN+rVV10 single point with electric field gradients (12 atoms, 96 k-points): 7 s on 16 vCPUs (AMD EPYC).", "r²SCAN+rVV10 single point (12 atoms, 96 k-points): 20 s on 16 vCPUs (Intel Xeon).", "Together these used 7.2 vCPU-minutes."]}}